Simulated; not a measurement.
{"formula": "LuAg2", "space_group": "I4/mmm", "property": "an error bar on a formation energy", "method": {"name": "BEEF-vdW's ensemble, starting from the crystal as relaxed in r²SCAN", "program": "VASP 6.6.1", "settings": {"compare": "elements"}, "run_in": "BEEF-vdW", "as_run": ["Energies in BEEF-vdW, by VASP. Each spread is one standard deviation over its ensemble of functionals, with the structures and densities held.", "The crystal was relaxed again in BEEF-vdW, without spin, as its ground state had no moments, and its volume grew by 6.3%."], "by_quantity": ["formation energy: BEEF-vdW, with its ensemble's spread"], "in_general": "The crystal, its elements and competing phases are relaxed in BEEF-vdW, which has an ensemble of variants (Wellendorff et al., 2012). All variants are GGAs with the same dispersion, so their spread misses shared errors. Of our 124 nonmagnetic compounds, 65% had a measured enthalpy within one spread. BEEF-vdW's formation enthalpies averaged 0.18 eV per atom too shallow for insulators, 0.12 for carbides, nitrides and borides, and about right for intermetallics. VASP gives the energies, their parts, forces and stresses, and ASE makes the ensemble's members from the parts. Our own scripts step the structures to their minima, take differences between phases, and work out the members' spread and shares."}, "notes": ["Energies in BEEF-vdW, by VASP. Each spread is one standard deviation over its ensemble of functionals, with the structures and densities held.", "It wasn't set against any competing phase."], "values": {"formation_energy_in_BEEF-vdW_in_eV_per_atom": -0.284, "spread_of_the_formation_energy_over_BEEF-vdW's_ensemble_in_eV_per_atom": 0.092}, "structure": {"cell": {"a": 3.634, "c": 9.112}, "sites": [["Lu", "2a", 0, 0, 0], ["Ag", "4e", 0, 0, 0.3307]], "relaxed_in": "r²SCAN", "starting_structure": "a calculated one from the Materials Project"}, "notes_on_the_results": {"notes": ["The crystal was relaxed again in BEEF-vdW, without spin, as its ground state had no moments, and its volume grew by 6.3%.", "Formation energy: −0.284 eV per atom, with a spread of 0.092, from hcp Lu (space group P6_3/mmc) and fcc Ag (space group Fm-3m)."], "on_the_method": {"uncertainty_of_the_calculation": {"formation energy": "0.09 eV per atom"}}}, "run_times": {"this_calculation": ["VASP, BEEF-vdW single point (3 atoms, 75 k-points, light settings): 18 s on 16 vCPUs (AMD EPYC).", "The learned potential PET-OMat, finite-difference Hessian to precondition DFT's relaxation, 2 runs (3 atoms): 8 to 10 s each on 4 vCPUs (Intel Xeon).", "VASP, BEEF-vdW relaxation, 2 runs (3 atoms): 1.7 min (400 k-points, 4 steps) and 2.4 min (1,600 k-points, 3 steps) on 16 vCPUs.", "VASP, BEEF-vdW single point with its error ensemble, 3 runs: from 16 s (1 atom, 18×18×18 k-mesh) to 75 s (3 atoms, 1,600 k-points) on 16 vCPUs, summing to 2.7 min.", "Together these used 1.9 vCPU-hours."]}}